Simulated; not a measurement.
{"formula": "Sc8MnGa2", "space_group": "Immm", "property": "Bader charges", "method": {"name": "r²SCAN, with Bader's analysis of the density", "program": "our DFT code", "known_error": "In our tests on over 100 crystals, our DFT code's and VASP's mean charges of an element differed by 0.01 e in the median, and by about 0.3 e at most, in perchlorates, where our DFT code's match a calculation with all the electrons."}, "notes": ["Sites are numbered by element in the order of the structure's list, and are given only where an element's atoms differ by 0.05 e or more.", "A Bader charge is not an oxidation state: in a salt it's usually smaller, and in an alloy it also counts how the atoms share the space.", "Our own script averages the atoms' charges, and gives any maximum of the density on a bond between two like atoms of a non-metal or metalloid to those atoms.", "Electrons between the atoms, as in an electride, count as an atom's unless the density has a maximum there.", "The remaining notes are on the crystal's structure and ground state.", "r²SCAN can give a metal moments that are too large, or that the real one lacks, and can choose the wrong order."], "caution": "The crystal's structure or ground state is in some doubt; see the notes after the results.", "values": {"mean_charges_e": {"Sc": 1.03, "Mn": -2.83, "Ga": -2.69}, "charges_of_unlike_sites_e": {"Sc1": 0.89, "Sc2": 0.95, "Sc3": 1.13}, "mean_basin_volumes_Å3": {"Sc": 15.7, "Mn": 37.9, "Ga": 37.0}}, "structure": {"cell": {"a": 4.616, "b": 7.432, "c": 13.854}, "sites": [["Sc", "4g", 0, 0.297, 0], ["Sc", "4i", 0, 0, 0.1475], ["Sc", "8l", 0, 0.2179, 0.3484], ["Mn", "2b", 0, 0.5, 0.5], ["Ga", "4j", 0.5, 0, 0.3056]], "relaxed_in": "r²SCAN", "starting_structure": "a calculated one from the Alexandria database"}, "ground_state": {"method": "r²SCAN", "program": "our DFT code", "energy_above_hull_meV_per_atom": 62, "magnetic_order": "antiferromagnetic"}, "notes_on_the_results": {"notes": ["The remaining notes are on the crystal's structure and ground state.", "The crystal's relaxation moved far from the starting structure."]}, "run_times": {"this_property": ["Our DFT code, r²SCAN single point with Bader charges (22 atoms, 210 k-points, spin-polarised): 86 s on 16 vCPUs (AMD EPYC)."]}}